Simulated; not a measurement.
{"molecule": "GeF2(OH)", "what": "The cross section and rate for the ionisation of difluoro(hydroxo)germanium by electrons, with its polarisability, in the gas", "formula": "HF2GeO", "ligands": {"OH": "hydroxo"}, "about": "Each species is calculated as one molecule in vacuum, in its lowest form found. Molecules are chosen to fill series, and some have never been made.", "series": ["The ions of MF2(OH), in the gas", "The ions of Ge(OH)X2, in the gas", "The ions of GeF2X, in the gas", "The ions of GeFₙ(OH), in the gas", "The ions of GeF₃₋ₙ(OH)ₙ, in the gas", "The ions of GeF2(OH)ₙ, in the gas"], "method": {"structure": "The lowest form found of the neutral, a doublet, from starts that the learned potential OrbMol-v2 proposed. It was relaxed in ωB97X-D3(BJ), in PySCF.", "cross_section": "The binary-encounter-Bethe (BEB) model of Kim and Rudd (Phys. Rev. A 50, 3954), a formula with no fitted constant, on the binding and kinetic energies of Hartree–Fock orbitals from PySCF 2.15.1. Those are in def2-TZVP. The level with the largest share (95%) of the orbital that ωB97X-D3(BJ)'s ion lacks is moved to ωB97M-V's vertical ionisation energy, as is any that lies above that, and the others keep Hartree–Fock's energies, which are often too deep. The rates depend strongly on those levels, so they're rougher than the peak. It's the total over all the ions that a collision gives, but leaves out excitation followed by autoionisation. Orbitals of like energies are listed together. Atoms beyond Ne have that basis uncontracted, and SBKJC core potentials, after Huo and Kim (Chem. Phys. Lett. 319, 576). Ionisation from those cores is left out.", "on_G₀W₀'s_levels": "The same sum, on ωB97X-D3(BJ)'s orbitals in that basis, with their binding energies from PySCF's G₀W₀ (density-fitted, by analytic continuation), and with no level moved. Each estimates a band of the photoelectron spectrum, without spin–orbit coupling, though beyond about 20 eV a real band often breaks up into satellites. Levels that DFT puts deeper than 40 eV only keep DFT's energies, and are marked so. A level's make-up is Löwdin's, in the free atoms' orbitals. Each spin has levels of its own, which only roughly stand for the ion's multiplets.", "dipole_and_polarisability": "ωB97M-V without its VV10 term, in PySCF, with all electrons in x2c-TZVPPall and diffuse functions. The polarisability is the electronic part alone, from the dipole in small static fields."}, "checks_against_measurements": ["On 13 measured peak cross sections of main-group molecules (etchants, CO2 and halides of Si, Ga, Ge and Sn), BEB on Hartree–Fock's levels is off by a mean of 1.54 Å² (20.6%), and it misses the limits that were set beforehand (20% in values, 50% in their differences, and 85% of those with the right sign). Its mean signed error is -9.8%, and its largest is 3.71 Å². Its differences between related molecules are 38% off, and 10 of the 11 that are clearly not zero have the right sign. On those 13, BEB on G₀W₀'s levels is off by 22.7%, and misses the limits too. On 7 more (alcohols, oxides of nitrogen and C2H2), which are too few to judge, the two are off by 12.5% and 20.6%, or 16.1% and 19.5% with a rough value for SiMe4.", "The rates, and the cross sections away from the peak, aren't checked.", "On 240 measured photoelectron bands up to 20 eV, of 50 small closed-shell molecules with no metal (matched in order), G₀W₀ is off by a mean of 0.24 eV (1.6%) and at most 1.0 eV, which passes the limit of 3% that was set beforehand. On 58 measured first bands of closed shells, many with heavy atoms, G₀W₀ is off by a mean of 0.15 eV (1.3%) and at most 0.5 eV, which passes the limit of 3% that was set beforehand. Radicals' aren't checked.", "On 16 measured polarisabilities (of hydrides, halides, three metallocenes and OsO4), ωB97M-V is off by a mean of 0.31 Å³ (3.6%), which passes the limit of 6% that was set beforehand, as do its trends. It had no case like this one, so this counts as unchecked."], "vertical_ionisation_energy_eV": {"ωB97M-V": 10.54, "PBE0-D3(BJ)": 10.54, "r²SCAN-D4": 10.48, "B2GP-PLYP-D3(BJ)": 10.49, "CCSD(T)": 10.48}, "Hartree–Fock_orbitals_[binding_eV,kinetic_eV,electrons]": [[11.7, 38.2, 1, "moved to the ionisation energy"], [14.6, 57.2, 1], [15.1, 62.0, 2], [16.4, 62.7, 1], [17.2, 84.6, 3], [17.6, 78.8, 3], [18.0, 76.5, 2], [18.3, 75.2, 1], [18.9, 75.7, 1], [19.0, 61.7, 1], [19.5, 61.7, 1], [21.2, 53.0, 1], [22.1, 51.3, 1], [37.0, 71.8, 2], [42.4, 103.7, 3], [43.0, 101.6, 1], [560.5, 794.5, 2], [715.3, 1013.4, 4]], "BEB_cross_section_Å²": {"12 eV": 0.0771, "15 eV": 0.24, "20 eV": 0.981, "30 eV": 2.91, "50 eV": 4.93, "70 eV": 5.74, "100 eV": 6.05, "200 eV": 5.39, "500 eV": 3.48, "1000 eV": 2.19}, "its_peak": {"eV": 104, "Å²": 6.05}, "BEB_rate_coefficient_for_Maxwellian_electrons_m³_per_s": {"kT = 2 eV": {"value": 4.5e-17, "with_the_methods'_highest_and_lowest_ionisation_energies": [4.5e-17, 4.7e-17]}, "kT = 3 eV": {"value": 4.6e-16, "with_the_methods'_highest_and_lowest_ionisation_energies": [4.6e-16, 4.7e-16]}, "kT = 5 eV": {"value": 4e-15, "with_the_methods'_highest_and_lowest_ionisation_energies": [4e-15, 4e-15]}, "kT = 10 eV": {"value": 2.8e-14, "with_the_methods'_highest_and_lowest_ionisation_energies": [2.8e-14, 2.8e-14]}}, "on_G₀W₀'s_levels": {"G₀W₀_levels_[binding_eV,kinetic_eV,electrons,make-up]": [[10.7, 45.4, 1, "33% Ge 4s, 24% Ge 4p"], [13.1, 61.5, 1, "88% O 2p"], [13.4, 64.3, 1, "85% O 2p"], [13.9, 66.7, 1, "64% O 2p, 28% F 2p"], [14.6, 72.1, 1, "48% O 2p, 45% F 2p"], [15.0, 85.4, 3, "96% F 2p"], [15.4, 80.6, 2, "88% F 2p"], [15.7, 74.6, 2, "79% F 2p"], [16.2, 72.6, 2, "80% F 2p"], [16.8, 77.3, 1, "84% F 2p"], [17.5, 62.3, 1, "41% F 2p, 35% O 2p"], [17.8, 61.4, 1, "39% O 2p, 37% F 2p"], [19.6, 49.8, 1, "34% O 2p, 31% F 2p"], [20.1, 48.1, 1, "31% F 2p, 29% O 2p"], [32.0, 72.5, 2, "72% O 2s"], [36.4, 104.2, 3, "89% F 2s"], [37.0, 100.6, 1, "86% F 2s"], [524.0, 793.9, 2, "100% O 1s", "DFT's"], [673.6, 1012.9, 4, "100% F 1s", "DFT's"]], "BEB_cross_section_Å²": {"12 eV": 0.0588, "15 eV": 0.3, "20 eV": 1.51, "30 eV": 3.74, "50 eV": 5.98, "70 eV": 6.82, "100 eV": 7.1, "200 eV": 6.23, "500 eV": 3.98, "1000 eV": 2.49}, "its_peak": {"eV": 99, "Å²": 7.1}, "BEB_rate_coefficient_for_Maxwellian_electrons_m³_per_s": {"kT = 2 eV": 5.5e-17, "kT = 3 eV": 6.2e-16, "kT = 5 eV": 5.4e-15, "kT = 10 eV": 3.6e-14}, "agreement": "Its first level, at 10.70 eV, is 2% above ωB97M-V's vertical ionisation energy. Its peak is 17% above that on Hartree–Fock's levels, and its rate at kT = 3 eV is 34% above theirs."}, "in_ωB97M-V": {"dipole_moment_D": 2.88, "mean_polarisability_Å³": 5.23}, "atoms_in_ωB97X-D3(BJ)_Å": "Ge 0.000 0.000 0.000; F -0.033 -1.726 -0.074; F -1.396 0.551 -0.879; O -0.229 0.386 1.706; H -0.506 1.297 1.854", "run_times": ["ωB97X-D3(BJ) relaxations of a neutral species, with its vibrations, and its single points in four functionals and with spin–orbit coupling, and its ions at that structure, its Hartree–Fock orbitals and its dipole in small fields, in PySCF (5 atoms): 237 s on 4 vCPUs (AMD EPYC).", "ωB97X-D3(BJ) single points of a neutral and its cation, with the neutral's Hartree–Fock orbitals and G0W0 levels, in PySCF (5 atoms): 45 s on 4 vCPUs (Intel Xeon)."]}